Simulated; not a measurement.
{"formula": "SrRuPdSn2", "space_group": "P4/nmm", "property": "Bader charges", "method": {"name": "r²SCAN, with Bader's analysis of the density", "program": "our DFT code", "known_error": "In our tests on over 100 crystals, our DFT code's and VASP's mean charges of an element differed by 0.01 e in the median, and by about 0.3 e at most, in perchlorates, where our DFT code's match a calculation with all the electrons."}, "notes": ["Sites are numbered by element in the order of the structure's list, and are given only where an element's atoms differ by 0.05 e or more.", "A Bader charge is not an oxidation state: in a salt it's usually smaller, and in an alloy it also counts how the atoms share the space.", "Our own script averages the atoms' charges, and gives any maximum of the density on a bond between two like atoms of a non-metal or metalloid to those atoms.", "Electrons between the atoms, as in an electride, count as an atom's unless the density has a maximum there.", "The values leave out spin–orbit coupling."], "structure": {"origin_choice": 2, "cell": {"a": 4.611, "c": 10.754}, "sites": [["Sr", "2c", 0.25, 0.25, 0.233], ["Ru", "2a", 0.75, 0.25, 0], ["Pd", "2c", 0.25, 0.25, 0.6313], ["Sn", "2b", 0.75, 0.25, 0.5], ["Sn", "2c", 0.25, 0.25, 0.8849]], "relaxed_in": "r²SCAN", "starting_structure": "a calculated one from the Open Quantum Materials Database"}, "values": {"mean_charges_e": {"Sr": 1.42, "Ru": -0.74, "Pd": -0.97, "Sn": 0.14}, "charges_of_unlike_sites_e": {"Sn1": 0.21, "Sn2": 0.07}, "mean_basin_volumes_Å3": {"Sr": 19.3, "Ru": 22.6, "Pd": 25.1, "Sn": 23.6}}, "ground_state": {"method": "r²SCAN", "program": "our DFT code", "energy_above_hull_meV_per_atom": 71, "magnetic_order": "none"}, "run_times": {"this_property": ["Our DFT code, r²SCAN single point with Bader charges (10 atoms, 384 k-points): 52 s on 4 vCPUs (Intel Xeon)."]}}